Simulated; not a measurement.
{"formula": "LaZnInSe3", "space_group": "Cmcm", "property": "refractive index and optical absorption", "method": {"name": "r²SCAN+rVV10 by independent particles, moved to HSE06's gap, without excitons, local fields, phonons or spin–orbit coupling", "program": "dft", "known_error": "In our tests on 54 crystals with direct gaps over 1.2 eV, it missed the refractive index measured below the gap by 3% on average, while Abbe numbers were about a quarter too high, and absorption near the edge was often only half the measured."}, "notes": ["r²SCAN+rVV10 misplaces the f levels of La, so the transitions from or to them are unreliable.", "The onsets share the error of HSE06's gap. In our tests on 150 semiconductors to which it gave 1 to 4 eV, HSE06 missed the measured gap by 0.3 eV on average, and was up to about 1 eV too narrow in ionic ones.", "Coordinates of k are in the reciprocal axes of the conventional cell.", "The remaining notes are on the crystal's structure and ground state.", "The gap in r²SCAN+rVV10 is typically 20 to 30% too narrow, by our tests."], "values": {"refractive_index_at_long_wavelengths": 2.74, "electronic_permittivity": 7.49, "refractive_index_at_589_nm": 3.09, "refractive_index_at_589_nm_by_polarisation": {"along a": 3.14, "along b": 3.19, "along c": 2.94}, "birefringence_at_long_wavelengths": 0.132, "birefringence_at_589_nm": 0.255, "abbe_number": null, "onset_of_direct_absorption_at_1_per_μm_eV": 2.17, "onset_above_band_gap_eV": 0.11, "onset_of_direct_absorption_at_10_per_μm_eV": 3.17, "direct_absorption_at_589_nm_per_μm": 0, "efficiency_of_an_ideal_solar_cell_0.5_μm_thick_by_direct_absorption_percent": 17.3}, "structure": {"cell": {"a": 4.231, "b": 14.084, "c": 11.422}, "sites": [["La", "4a", 0, 0, 0], ["Zn", "4c", 0, 0.4627, 0.25], ["In", "4c", 0, 0.7517, 0.25], ["Se", "4c", 0, 0.0672, 0.25], ["Se", "8f", 0, 0.363, 0.0755]], "relaxed_in": "r²SCAN+rVV10", "starting_structure": "a calculated one from the Open Quantum Materials Database"}, "ground_state": {"method": "r²SCAN+rVV10", "program": "dft", "energy_above_hull_meV_per_atom": 115, "magnetic_order": "none"}, "notes_on_the_results": {"notes": ["Every transition is moved up by 0.39 eV, which makes the least direct gap 2.12 eV, as in HSE06. The band gap in HSE06 is 2.07 eV, and without phonons nothing is absorbed between the two.", "The transition across r²SCAN+rVV10's least direct gap, at a point near k = (0, 0.59, 0), is allowed: its Kane energy 2|p|²/m is 1.19 eV, as a mean over polarisations (0.00 along a, 3.6 along b and 0.00 along c).", "Some polarisation reaches 1 per μm at 2.13 eV, and at 2.56 eV all of them do, a spread of 0.44 eV. By axis, it is first reached at 2.36 eV along a, 2.13 eV along b and 2.56 eV along c.", "Up to 9 eV, the mean ε₂, smoothed by 0.1 eV, has a peak of 16 at 4.5 eV.", "The mean index rises by 0.3081 from 656 to 486 nm, for an Abbe number of 6.8, which doesn't count, since the crystal absorbs at or near those wavelengths.", "Sunlight (AM1.5G) offers 13.1 mA/cm² above the band gap of 2.07 eV, of which a film 500 nm thick on a mirror, with no reflection at its front, absorbs 10.7 by direct transitions. With only the radiative loss of a perfect absorber with that gap, a film's efficiency would be 17.3%."]}, "run_times": {"this_property": ["HSE06 single point with band energies (12 atoms, 24 k-points, bands at 7 k-points): 28 s on 16 vCPUs (AMD EPYC).", "r²SCAN+rVV10 single point with independent-particle optics (12 atoms, 81 k-points, 169 bands, k·p interpolation between the k-points): 2.0 min on 4 vCPUs (AMD EPYC).", "r²SCAN+rVV10 single point with independent-particle optics (12 atoms, 81 k-points, 1 k-point for the optics, 47 empty bands): 41 s on 4 vCPUs (AMD EPYC).", "Together these used 18 vCPU-minutes."]}}